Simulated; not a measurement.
{"material": "ZnO with Be on 25% of the cation sites, as a (0001) film at -2% biaxial strain", "series": ["ZnO with n Be on cation sites, in a cell of 48 formula units, as a film at -2% strain: the number n changes", "ZnO with 12 Be on cation sites, in a cell of 48 formula units, as a film: the strain changes", "ZnO with 12 X on cation sites, in a cell of 48 formula units, as a film at -2% strain: the element X changes"], "method": "Plane-wave PAW DFT in our DFT code, with static nuclei, in a neutral periodic cell of 48 formula units, Zn36Be12O48. Structures were searched with the learned potential PET-MAD, which also proposed the steps, and relaxed on r²SCAN+rVV10's forces at the k-point (¼, ¼, ¼). Values in r²SCAN, PBEsol and LDA are each relaxed again in that functional, on its own lattice, and HSE06's are single points on the r²SCAN+rVV10 structures. Energies, gaps and charges are taken on four k-points that include Γ, after a search for lower electronic states, which also tries spin in the main method, and in the others if the gap is narrow. A gap is between the last filled and the first empty level there, a defect's included. The smooth cutoff is centred at 570 eV, or 510 eV in HSE06. The film is a bulk cell with no surfaces, whose plane is held at this strain from the same composition's stress-free wurtzite phase (positive is tensile). Its height is free. The cations are in one fixed quasi-random arrangement. Coordinations are Hoppe's effective ones, with their weighted bond lengths. The dopants' and vacancies' sites aren't searched again in the reversed state, so it can differ in energy. Uniform reversal is a climbing elastic band on which the columns of atoms along c are held in step. The atoms are otherwise free. A barrier is its top over the starting state. That top wasn't tested for a second unstable direction, so a lower way may lie beside it. The polarisation is half the charge that a reversal moves along c, by Berry phases. Those phases, and the images' and the reversed state's energies, are at (¼, ¼, ¼). The steepest slope is the field along c at which the band's own path would run downhill throughout. Nothing is relaxed in a field, so it only estimates the intrinsic coercive field. Real films switch by nuclei and moving walls, at lower fields. The free path holds no atoms, and its barrier depends on the cell's size. It was searched with PET-MAD, on which its way between the saddles rests. The other methods have only the saddle that is highest in the main one.", "known_errors": ["The checks against measurements give mean differences, for r²SCAN+rVV10 unless another method is named. Our marks were set beforehand. A value's is in brackets, and changes between compositions or stresses have to be within 50% of their size, with 80% going the right way.", "The polarisation, against the remanent one of AlScN, AlBN, AlYN, AlGdN, GaScN and ZnMgO films: 7% off on 15 values (mark 10%); the changes are 37% off; 6 of 6 go the right way. This met our marks.", "The steepest slope of a uniform reversal's energy against its polarisation, in stress-free cells, against alloy films' coercive fields: 4.0 times as large on 9 values (mark 50%). This missed our marks. In clamped AlScN it's 6 times. Films switch by nuclei and moving walls.", "That slope's relative changes, against those of coercive fields: the changes are 39% off; 12 of 14 go the right way. This met our marks.", "Barriers have no measured values. Other dopants weren't checked, nor the effects of vacancies.", "VASP's r²SCAN+rVV10 differs by 1% on 6 barriers (of 228 meV per formula unit on average).", "In undoped crystals, on 24 barriers (of 409 meV per formula unit on average), the differences from the RPA are 3% for r²SCAN+rVV10, 4% for r²SCAN, 8% for PBEsol, 4% for LDA and 2% for HSE06.", "The free path is searched twice, the second time harder, and the lower sound one is kept. ", "Our DFT code warns that the Berry phases' mesh is coarse, but 2×2×4 k-points changed 7 polarisations by 0.2% at most.", "Another quasi-random arrangement of the dopants changed 12 uniform barriers by 4% on average, and 19 meV per formula unit at most."], "starting_state": {"r²SCAN+rVV10": {"a_A": 3.027, "c_A": 5.067, "c_over_a": 1.674, "mean_u": 0.3718, "least_and_most_buckling_of_a_column_A": [0.56, 0.86], "volume_per_cation_site_A3": 20.1, "by_element": {"Zn": {"coordination": 4.0, "bond_A": 1.945, "bader_charge_e": 1.28}, "Be": {"coordination": 3.9, "bond_A": 1.67, "bader_charge_e": 1.76}, "O": {"coordination": 3.4, "bond_A": 1.828, "bader_charge_e": -1.4}}, "mean_stress_in_the_plane_GPa": -5.6}, "gap_eV": {"r²SCAN+rVV10": 2.08, "HSE06": 3.42}}, "uniform_reversal": {"by the layered hexagonal structure": {"motion": "Each buckled layer flattens, and buckles the other way.", "barrier_meV_per_formula_unit": {"r²SCAN+rVV10": 292.4, "r²SCAN": 273.1, "PBEsol": 275.9, "LDA": 312.2, "HSE06": 264.1}, "polarisation_uC_per_cm2": {"r²SCAN+rVV10": 100.9, "r²SCAN": 99.0, "PBEsol": 100.9, "LDA": 104.0}, "steepest_slope_as_a_field_there_and_back_MV_per_cm": {"r²SCAN+rVV10": [39.8, 42.8], "r²SCAN": [38.6, 40.0], "PBEsol": [39.1, 41.3], "LDA": [44.8, 47.2]}, "reversed_state's_energy_meV_per_formula_unit": {"r²SCAN+rVV10": -3.7, "r²SCAN": -2.4, "PBEsol": -3.3, "LDA": -3.3}, "r²SCAN+rVV10": {"anions'_mean_travel_against_the_cations_A": 1.3, "effective_charge_of_an_anion_over_that_travel_e": -1.95, "images": {"charge_switched_uC_per_cm2": [0.0, 3.5, 16.9, 36.2, 57.2, 79.4, 102.8, 124.9, 146.3, 167.3, 186.9, 199.2, 201.8], "energy_meV_per_formula_unit": [0.0, 13.5, 73.8, 165.3, 243.2, 284.9, 292.7, 284.6, 245.6, 167.3, 70.6, 9.2, -3.7], "largest_force_left_eV_per_A": 0.07}}, "top": {"r²SCAN+rVV10": {"a_A": 3.027, "c_A": 5.402, "c_over_a": 1.785, "mean_u": 0.5025, "least_and_most_buckling_of_a_column_A": [-0.04, 0.01], "volume_per_cation_site_A3": 21.43, "by_element": {"Zn": {"coordination": 3.5, "bond_A": 1.899, "bader_charge_e": 1.29}, "Be": {"coordination": 3.0, "bond_A": 1.537, "bader_charge_e": 1.75}, "O": {"coordination": 2.6, "bond_A": 1.725, "bader_charge_e": -1.41}}, "mean_stress_in_the_plane_GPa": -12.9}, "gap_eV": {"r²SCAN+rVV10": 1.96, "HSE06": 3.31}}}}, "lowest_free_path_found": {"search": "PET-MAD relaxed 10 paths, towards 1 reversed state. The one that was kept, by its r²SCAN+rVV10 top, began as the route by the layered hexagonal structure, taken by single columns. It has 23 high summits in PET-MAD, of which r²SCAN+rVV10 refined 1.", "barrier_meV_per_formula_unit": {"r²SCAN+rVV10": 54.9, "r²SCAN": 49.3, "PBEsol": 48.2, "LDA": 57.1, "HSE06": 40.1}, "r²SCAN+rVV10": {"barrier_eV_per_cell": 2.64, "barrier_over_the_lowest_uniform_one": 0.19, "columns_at_the_top": {"under a fifth of the way": 6, "on their way": 1, "over four fifths of the way": 17}}, "top": {"r²SCAN+rVV10": {"a_A": 3.027, "c_A": 5.188, "c_over_a": 1.714, "mean_u": 0.5597, "least_and_most_buckling_of_a_column_A": [-0.9, 0.81], "volume_per_cation_site_A3": 20.58, "by_element": {"Zn": {"coordination": 3.9, "bond_A": 1.94, "bader_charge_e": 1.29}, "Be": {"coordination": 3.9, "bond_A": 1.656, "bader_charge_e": 1.76}, "O": {"coordination": 3.3, "bond_A": 1.815, "bader_charge_e": -1.41}}, "mean_stress_in_the_plane_GPa": -6.5}, "gap_eV": {"r²SCAN+rVV10": 2.05, "HSE06": 3.41}}}, "changes": {"from": "ZnO with Be on 25% of the cation sites, as a (0001) film at 0% biaxial strain", "the barrier to uniform reversal by the layered hexagonal structure, in meV per formula unit": {"r²SCAN+rVV10": 56.7, "r²SCAN": 49.0, "PBEsol": 44.3, "LDA": 54.7, "HSE06": 31.4, "methods_agree_on_the_sign": "yes"}, "the barrier on the lowest free path found, in meV per formula unit": {"r²SCAN+rVV10": 2.5, "r²SCAN": 2.9, "PBEsol": 1.3, "LDA": 2.8, "HSE06": 1.2, "methods_agree_on_the_sign": "too close to tell"}, "the polarisation that reverses by the layered hexagonal structure, in μC/cm²": {"r²SCAN+rVV10": 8.3, "r²SCAN": 7.0, "PBEsol": 8.1, "LDA": 8.6, "methods_agree_on_the_sign": "yes"}}, "r²SCAN+rVV10_structure_at_the_top_by_the_layered_hexagonal_structure": {"cell_A": [[9.081, 0.0, 0.0], [0.0, 10.485, 0.0], [0.0, 0.0, 10.805]], "fractional_positions": {"Zn": "0.0057 0.9821 0.9720; 0.1883 0.2386 0.9851; 0.9796 0.1777 0.1696; 0.1654 0.4282 0.1667; 0.0194 0.9963 0.4740; 0.1586 0.2488 0.4061; 0.0123 0.1566 0.7395; 0.1777 0.4198 0.7350; 0.0008 0.5246 0.9512; 0.9990 0.6706 0.1926; 0.1750 0.9073 0.1977; 0.0164 0.5024 0.4564; 0.1827 0.7383 0.4179; 0.0058 0.6935 0.6999; 0.1900 0.9172 0.7279; 0.3437 0.1553 0.2191; 0.5122 0.4243 0.2205; 0.4743 0.2524 0.4454; 0.3504 0.5036 0.9628; 0.4857 0.7660 0.9387; 0.5200 0.8879 0.2572; 0.4788 0.7459 0.5120; 0.4749 0.9309 0.7015; 0.8153 0.2398 0.9291; 0.6950 0.1738 0.2846; 0.6711 0.9979 0.4965; 0.8496 0.2558 0.5216; 0.6294 0.1918 0.6888; 0.8337 0.4294 0.7277; 0.6488 0.4771 0.9603; 0.8170 0.7499 0.9687; 0.8329 0.9071 0.2202; 0.6591 0.4944 0.4835; 0.8340 0.7464 0.4708; 0.6542 0.6539 0.7319; 0.8105 0.9262 0.7576", "Be": "0.1788 0.7623 0.9846; 0.3539 0.9944 0.0073; 0.5016 0.2251 0.0007; 0.3332 0.9927 0.4371; 0.3189 0.1869 0.7088; 0.4764 0.4236 0.7117; 0.3524 0.6589 0.2049; 0.3334 0.4957 0.4517; 0.3306 0.6657 0.7242; 0.6516 0.0077 0.9803; 0.8336 0.4303 0.2124; 0.6659 0.6542 0.2187", "O": "0.9987 0.9947 0.1737; 0.1683 0.2523 0.2077; 0.9833 0.1621 0.4338; 0.1924 0.4189 0.4487; 0.0081 0.9838 0.7743; 0.1704 0.2501 0.6859; 0.9982 0.1674 0.9778; 0.1686 0.4127 0.9553; 0.9740 0.4932 0.1644; 0.2040 0.7294 0.2221; 0.9907 0.6680 0.3948; 0.1919 0.9150 0.4375; 0.0111 0.5214 0.7448; 0.1962 0.7470 0.6835; 0.0220 0.7045 0.9998; 0.2056 0.9100 0.9901; 0.3599 0.9803 0.2029; 0.5134 0.2492 0.2451; 0.3217 0.1359 0.4278; 0.4795 0.4299 0.4347; 0.3280 0.0470 0.7454; 0.4506 0.2787 0.6985; 0.3582 0.1446 0.0033; 0.4925 0.3724 0.9993; 0.3425 0.5177 0.1771; 0.5095 0.7122 0.2283; 0.3267 0.6339 0.4833; 0.4744 0.9225 0.4790; 0.3526 0.5189 0.7450; 0.4719 0.7520 0.7243; 0.3072 0.6783 0.9500; 0.5066 0.9347 0.9812; 0.6809 0.9948 0.2932; 0.8339 0.2877 0.2272; 0.6605 0.1843 0.4903; 0.8473 0.4340 0.5225; 0.6538 0.0129 0.6865; 0.8286 0.2407 0.7262; 0.6473 0.1534 0.9845; 0.8339 0.4190 0.9205; 0.6957 0.5124 0.2404; 0.7968 0.7384 0.1790; 0.6640 0.6706 0.5198; 0.8531 0.9116 0.5238; 0.6311 0.4747 0.7051; 0.8293 0.7460 0.7628; 0.6444 0.6516 0.9342; 0.7960 0.9344 0.9560"}}, "run_times": ["one route's r²SCAN+rVV10 relaxations and elastic bands in our DFT code, with starts and steps from PET-MAD (96 atoms): 987 s on 8 vCPUs (AMD EPYC 9755).", "a search for paths with PET-MAD, and its r²SCAN+rVV10 saddles in our DFT code, 2 runs (96 atoms): 2,531 to 6,384 s each on 16 vCPUs (AMD EPYC 9755).", "r²SCAN+rVV10 single points in our DFT code, with a search for lower electronic states and Bader charges (96 atoms): 360 s on 8 vCPUs (AMD EPYC 9755).", "the phases, bands and saddle relaxed again in r²SCAN, in our DFT code, with steps from PET-MAD (96 atoms): 914 s on 8 vCPUs (AMD EPYC 9755).", "r²SCAN single points in our DFT code, with a search for lower electronic states (96 atoms): 75 s on 8 vCPUs (AMD EPYC 9755).", "the phases, bands and saddle relaxed again in PBEsol, in our DFT code, with steps from PET-MAD (96 atoms): 439 s on 8 vCPUs (AMD EPYC 9755).", "PBEsol single points in our DFT code, with a search for lower electronic states (96 atoms): 86 s on 8 vCPUs (AMD EPYC 9755).", "the phases, bands and saddle relaxed again in LDA, in our DFT code, with steps from PET-MAD (96 atoms): 779 s on 8 vCPUs (AMD EPYC 9755).", "LDA single points in our DFT code, with a search for lower electronic states (96 atoms): 66 s on 8 vCPUs (AMD EPYC 9755).", "HSE06 single points in our DFT code, with a search for lower electronic states (96 atoms): 29 s on one H100.", "r²SCAN+rVV10 single points in our DFT code, with a search for lower electronic states and Berry phases (96 atoms): 239 s on 8 vCPUs (AMD EPYC 9755).", "r²SCAN single points in our DFT code, with a search for lower electronic states and Berry phases (96 atoms): 165 s on 8 vCPUs (AMD EPYC 9755).", "PBEsol single points in our DFT code, with a search for lower electronic states and Berry phases (96 atoms): 125 s on 8 vCPUs (AMD EPYC 9755).", "LDA single points in our DFT code, with a search for lower electronic states and Berry phases (96 atoms): 130 s on 8 vCPUs (AMD EPYC 9755)."]}